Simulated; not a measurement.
{"formula": "Ba3NdRu2O9", "space_group": "P6_3/mmc", "property": "band gap and magnetic moments under pressure", "method": {"name": "r²SCAN, from cells of slightly less and more volume with the shape and atoms relaxed, at 0 K", "program": "our DFT code", "known_error": "In our tests of r²SCAN on nine mostly stiff crystals without moments, the gap's dE/d ln V was on average 1.0 eV from the measured one and its dE/dP 7 meV per GPa, though a soft crystal's error per GPa can be many times that, and those tests say nothing of a magnet's slopes; none of those tests used our PAW files with 4f in the core."}, "notes": ["With 4f held in the core, the band edges are those of the other electrons, and the real crystal may have a 4f level between them.", "The remaining notes are on the crystal's structure and ground state.", "Nd is calculated as trivalent, with its 4f electrons held in the core, so their moment and levels are left out. Its PAW file is pslibrary's, regenerated with an added f projector that was set by agreement with VASP.", "r²SCAN can choose the wrong magnetic order, or give one to a crystal that really has none."], "caution": "Some of these results are doubtful; see the notes after them.", "structure": {"cell": {"a": 5.954, "c": 14.896}, "sites": [["Ba", "2b", 0, 0, 0.25], ["Ba", "4f", "1/3", "2/3", 0.1075], ["Nd", "2a", 0, 0, 0], ["Ru", "4f", "1/3", "2/3", 0.6642], ["O", "6h", 0.5106, 0.0212, 0.25], ["O", "12k", 0.1775, 0.355, 0.594]], "relaxed_in": "r²SCAN", "starting_structure": "a measured one from the Crystallography Open Database"}, "values": {"gap_slope_with_pressure_meV_per_GPa": null, "gap_slope_with_log_volume_eV": null, "least_direct_gap_slope_with_log_volume_eV": 2.5, "log_moment_slope_with_log_volume": 0.15, "hydrostatic_bulk_modulus_GPa": 123}, "ground_state": {"method": "r²SCAN", "program": "our DFT code", "energy_above_hull_meV_per_atom": 0, "band_gap_eV": 0.6, "magnetic_order_without_4f_moments": "antiferromagnetic"}, "notes_on_the_results": {"notes": ["With 2% less and more volume (steps of 0.02 in ln V), and the shape and atoms relaxed, in the same magnetic order, the pressure changes by +2.57 and −2.34 GPa, which is a bulk modulus of 123 GPa. Each 1% of volume changes a by 0.33% and c by 0.34%.", "The r²SCAN gap changes by −51 meV when squeezed and by −47 meV when stretched. Those make no single slope, as the top of the valence bands moves to another k-point when squeezed. The squeezed side alone gives a dE/d ln V of 2.53 eV and the stretched side −2.34, and neither counts as a result.", "The least direct gap changes by −51 meV when squeezed and by +49 meV when stretched, so its dE/d ln V is 2.50 eV and its dE/dP is −20.4 meV per GPa.", "The integral of the spin density's size, which is 0.33 μB per atom, changes by −0.31% when squeezed and by +0.29% when stretched, so d ln m/d ln V is 0.15.", "Its elastic constants didn't settle whether the structure is mechanically stable, and these results are for it with its symmetry kept.", "The remaining notes are on the crystal's structure and ground state.", "Without a U, the gap in r²SCAN of a compound with moments on an open d shell can be several times too narrow.", "The ground state leaves out spin–orbit coupling, which is strong on Ru, and can change or remove the moments, and with them the order and any gap."]}, "run_times": {"this_property": ["Our DFT code, r²SCAN relaxation in a fixed cell, 6 runs (60 atoms, 40 k-points, spin-polarised): from 41 s (2 steps) to 1.7 min (5 steps) on 16 vCPUs (AMD EPYC), summing to 7.4 min.", "Our DFT code, r²SCAN single point with band energies, 3 runs (60 atoms, 40 k-points, spin-polarised): from 93 s (bands at 41 k-points) to 1.7 min (bands at 36 k-points) on 16 vCPUs (AMD EPYC), summing to 4.9 min.", "Together these used 3.3 vCPU-hours."]}}